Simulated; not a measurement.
{"formula": "PrMn2", "space_group": "P6_3/mmc", "property": "magnetic moments under pressure", "method": {"name": "r²SCAN, from cells of slightly less and more volume with the shape and atoms relaxed, at 0 K", "program": "our DFT code", "known_error": "In our tests of r²SCAN on three strongly magnetic metals, the net moment's fall with pressure was within 12% of the measured one in two of them, but three times too small in YFe₂, and in 29 crystals whose d ln m/d ln V was 1 or more, another meta-GGA found no magnetic order in half, and typically differed by a factor of two in the rest; none of those tests used our PAW files with 4f in the core."}, "notes": ["r²SCAN can give V, Cr or Mn moments that are too large, or that the real metal lacks, and may then make it far too soft. In one test, on ten metals in which a third or more of the atoms were of those elements and had at least 1 μB, three bulk moduli were 24 to 43% below the measured ones, and the rest within 18%.", "The remaining notes are on the crystal's structure and ground state.", "Pr is calculated as trivalent, with its 4f electrons held in the core, so their moment and levels are left out. Its PAW file is pslibrary's, regenerated with an added f projector that was set by agreement with VASP.", "A non-collinear magnetic order, of which none was calculated, may be lower.", "r²SCAN can give a metal moments that are too large, or that the real one lacks, and can choose the wrong order.", "r²SCAN's large moments on Mn made several metals' volumes over 5% too large in our tests."], "caution": "The crystal's structure or ground state is in some doubt; see the notes after the results.", "structure": {"cell": {"a": 5.704, "c": 9.28}, "sites": [["Pr", "4f", "1/3", "2/3", 0.0646], ["Mn", "2a", 0, 0, 0], ["Mn", "6h", 0.8359, 0.6718, 0.25]], "relaxed_in": "r²SCAN", "starting_structure": "a calculated one from the Materials Project"}, "values": {"log_moment_slope_with_log_volume": 0.55, "hydrostatic_bulk_modulus_GPa": 48.2}, "ground_state": {"method": "r²SCAN", "program": "our DFT code", "energy_above_hull_meV_per_atom": 38, "magnetic_order_without_4f_moments": "ferrimagnetic", "kind_of_order_is_decided_in_this_method": false}, "notes_on_the_results": {"notes": ["With 2% less and more volume (steps of 0.02 in ln V), and the shape and atoms relaxed, in the same magnetic order, the pressure changes by +0.99 and −0.93 GPa, which is a bulk modulus of 48.2 GPa. Each 1% of volume changes a by 0.35% and c by 0.30%.", "The integral of the spin density's size, which is 2.98 μB per atom, changes by −1.13% when squeezed and by +1.07% when stretched, so d ln m/d ln V is 0.55. The net moment changes by +0.002 and −0.002 μB per formula unit.", "The remaining notes are on the crystal's structure and ground state.", "In its magnetic order, a distortion strains the crystal by up to 1.5% and shifts atoms by up to 0.09 Å, which is averaged out in the structure that is given."]}, "run_times": {"this_property": ["Our DFT code, r²SCAN relaxation in a fixed cell, 6 runs (12 atoms, 400 k-points, spin-polarised): from 38 s (1 step) to 2.1 min (4 steps) on 16 vCPUs, summing to 8.2 min."]}}